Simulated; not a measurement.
{"formula": "MoN", "space_group": "P6_3mc", "property": "relaxed structure and ground state", "method": {"name": "PBE", "program": "dft", "in_general": "The crystal is relaxed with density functional theory in a plane-wave PAW code, using PBE, a GGA functional, with spin. DFT starts from a learned potential's guess (PET-MAD or PET-OMat) where that lies near the starting structure, and from the starting structure too where the guess goes far. A few collinear magnetic orders are tried wherever a moment survives, and the relaxation keeps the starting symmetry unless such an order lowers it. All this is at 0 K, for perfectly ordered crystals, without zero-point energy, spin–orbit coupling, a Hubbard U or long-range dispersion forces."}, "structure": {"cell": {"a": 5.746, "c": 5.664}, "sites": [["Mo", "2a", 0, 0, 0], ["Mo", "6c", 0.4883, 0.5117, 0.0087], ["N", "2b", "1/3", "2/3", 0.7369], ["N", "6c", 0.1665, 0.8335, 0.2633]], "relaxed_in": "PBE", "starting_structure": "a measured one from the Crystallography Open Database", "before_relaxation": {"space_group": "P6_3mc", "cell": {"a": 5.737, "c": 5.619}, "sites": [["Mo", "2a", 0, 0, 0], ["Mo", "6c", 0.4885, 0.5115, 0], ["N", "2b", "1/3", "2/3", 0.73], ["N", "6c", 0.1676, 0.8324, 0.2575]]}}, "values": {"volume_Å3_per_atom": 10.12, "density_g_per_cm3": 9.02, "formation_energy_eV_per_atom": -0.399, "band_gap_eV": 0.0, "magnetic_order": "none"}, "measured": ["Measured at an unlisted temperature: a = 5.737 Å and c = 5.619 Å (Bull et al., Journal of Solid State Chemistry 177, 1488, 2004; COD 1532798). The relaxed volume is 1.1% larger. In the measured cell, the relaxed fractional coordinates put every atom within 0.04 Å of its measured place."], "notes_on_the_results": {"notes": ["Relaxed MoN: space group P6_3mc, 16 atoms in the primitive cell, 10.12 Å³ per atom, 9.02 g/cm³", "Neighbours: Mo1 has 6 N (3 at 2.13 and 3 at 2.23 Å) and 8 Mo (2 at 2.83 and 6 at 2.88 Å) [MoN₆ octahedron, angles 80 to 98°]. Mo2 has 6 N at 2.16 to 2.21 Å and 8 Mo at 2.67 to 3.07 Å [MoN₆ octahedron, angles 81 to 104°]. N1 has 6 Mo (3 at 2.18 and 3 at 2.20 Å). N2 has 6 Mo at 2.13 to 2.23 Å.", "Formation energy: −0.399 eV per atom, from bcc Mo (space group Im-3m) and N₂ molecules.", "Magnetism: no moments. No lower state came from starting with parallel spins.", "Band gap (PBE): none, so it is a metal. The density of states at the Fermi level, averaged over about 0.1 eV, is 0.37 per eV per atom."]}, "run_times": {"this_calculation": ["PBE single point, 4 runs (16 atoms): from 6 s (252 k-points, light settings) to 12 s (252 k-points, spin-polarised, light settings) on 4 vCPUs (AMD EPYC), summing to 37 s.", "PBE relaxation (16 atoms, 7×7×7 k-mesh, 8 steps): 19 s on 4 vCPUs (AMD EPYC).", "PBE relaxation (16 atoms, 9×9×9 k-mesh, 5 steps): 12 s on 16 vCPUs (AMD EPYC).", "PBE single point with band energies (16 atoms, 7×7×7 k-mesh, bands at 133 k-points): 18 s on 16 vCPUs (Intel Xeon).", "Together these used 12 vCPU-minutes."]}}